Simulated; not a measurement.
{"formula": "HfPtZn11", "space_group": "C2/m", "property": "relaxed structure and formation energy", "method": {"name": "r²SCAN", "program": "dft", "known_error": "On alloys and other crystals with few anions or none in our tests, it missed measured formation enthalpies by 0.05 eV per atom and volumes by 1.5% on average. Its competing phases and elements may have used any of our builds. Put on one zero, their energies agreed within 0.13 meV per atom in nine of ten, but about one magnetic run in fifty ended in another state."}, "notes": ["A learned potential took the relaxation's first steps, and DFT finished it. No distortion of lower symmetry was looked for, except any that an order of spins or orbitals brings, so the crystal may be unstable against one.", "The values with spin–orbit coupling rest on a further run, with no atom moved. All the others leave it out.", "The hull is built from a list of measured and predicted phases of these elements, in the same method. Most of those were relaxed by a learned potential and then loosely by DFT, which in a few left the potential's cell as it was.", "In our tests the cohesive energies of 22 transition metals missed by 0.4 eV per atom on average, and a compound carries its elements' errors in proportion.", "The states at the Fermi level are averaged over about 0.1 eV.", "A label such as Zn1 counts that element's sites, in the structure's order.", "The formation energy is relative to hcp Hf, fcc Pt and hcp Zn.", "Our list of phases has no other structure of this formula, so none was compared."], "structure": {"cell": {"a": 5.067, "b": 12.303, "c": 6.61, "beta": 112.1}, "sites": [["Hf", "2a", 0, 0, 0], ["Pt", "2c", 0, 0, 0.5], ["Zn", "2d", 0, 0.5, 0.5], ["Zn", "4e", 0.25, 0.25, 0], ["Zn", "8j", 0.0977, 0.3942, 0.208], ["Zn", "8j", 0.1679, 0.1752, 0.3502]], "relaxed_in": "r²SCAN", "before_relaxation": {"source": "a calculated one from the Alexandria database", "space_group": "C2/m", "cell": {"a": 5.174, "b": 12.468, "c": 6.651, "beta": 111.94}, "sites": [["Hf", "2a", 0, 0, 0], ["Pt", "2c", 0, 0, 0.5], ["Zn", "2d", 0, 0.5, 0.5], ["Zn", "4e", 0.25, 0.25, 0], ["Zn", "8j", 0.0997, 0.3941, 0.2079], ["Zn", "8j", 0.1653, 0.1747, 0.3493]]}}, "values": {"formation_energy_eV_per_atom": -0.209, "energy_above_hull_meV_per_atom": 39, "cohesive_energy_eV_per_atom": 2.38, "band_gap_eV": 0.0, "states_at_fermi_level_per_eV_per_atom": 0.26, "unenhanced_sommerfeld_coefficient_mJ_per_K2_per_mol_of_atoms": 0.62, "density_g_per_cm3": 9.51, "volume_Å3_per_atom": 14.68, "magnetic_order": "none", "formation_energy_with_spin_orbit_eV_per_atom": -0.205, "band_gap_with_spin_orbit_eV": 0.0, "states_at_fermi_level_with_spin_orbit_per_eV_per_atom": 0.27, "dimensions_of_bonding": 3, "is_polar": false, "nearest_neighbours_Å": {"Zn–Zn": 2.51, "Pt–Zn": 2.53, "Hf–Zn": 3.04}, "neighbours": {"Hf": "18 Zn at 3.04 to 3.33 Å and 2 Pt at 3.30 Å", "Pt": "10 Zn (2 at 2.53, 4 at 2.57 and 4 at 2.64 Å) and 2 Hf at 3.30 Å [icosahedron]", "Zn1": "8 Zn (4 at 2.53 and 4 at 2.68 Å), 2 Pt at 2.53 Å and 2 Hf at 3.32 Å [icosahedron]", "Zn2": "10 Zn at 2.51 to 2.66 Å and 2 Hf at 3.33 Å [icosahedron]", "Zn3": "9 Zn at 2.51 to 2.84 Å, 1 Pt at 2.57 Å and 2 Hf at 3.10 and 3.14 Å [distorted icosahedron]", "Zn4": "12 Zn at 2.60 to 3.20 Å, 1 Pt at 2.64 Å and 1 Hf at 3.04 Å"}, "lowest_mixture_of_other_formulas": [{"formula": "Hf5Zn39", "space_group": "C2/m", "share_of_atoms": 0.55, "formation_energy_eV_per_atom": -0.155, "structure_is_by_analogy": true}, {"formula": "Pt2Zn11", "space_group": "I-43m", "share_of_atoms": 0.406, "formation_energy_eV_per_atom": -0.306, "structure_is_by_analogy": true}, {"formula": "HfPtZn", "space_group": "Cmcm", "share_of_atoms": 0.043, "formation_energy_eV_per_atom": -0.908, "structure_is_by_analogy": true}], "energy_above_that_mixture_meV_per_atom": 39}, "notes_on_the_results": {"notes": ["No lower state came from starting with parallel or opposed spins."]}, "run_times": {"relaxation_and_ground_state": ["The learned potential PET-MAD, first guess at the structure, which DFT may not use (13 atoms): 16 s on 4 vCPUs (Intel Xeon).", "r²SCAN single point, 2 runs (13 atoms): 18 s (192 k-points, light settings) and 22 s (48 k-points, spin-polarised) on 4 vCPUs.", "r²SCAN single point, 8 runs: from 11 s (13 atoms, 192 k-points, spin-polarised, light settings) to 52 s (26 atoms, 96 k-points, spin-polarised, light settings) on 16 vCPUs, summing to 3.3 min.", "r²SCAN relaxation, 2 runs (13 atoms): 13 s (240 k-points, 5 steps) and 23 s (480 k-points, 4 steps) on 16 vCPUs (AMD EPYC).", "r²SCAN single point with band energies (13 atoms, 240 k-points, bands at 338 k-points): 26 s on 16 vCPUs (AMD EPYC).", "r²SCAN single point with density of states (13 atoms, 108 k-points, 864-point k-mesh for the density of states): 12 s on 16 vCPUs (AMD EPYC).", "r²SCAN+SOC single point with density of states (13 atoms, 108 k-points, 864-point k-mesh for the density of states): 43 s on 16 vCPUs (AMD EPYC).", "Together these used 88 vCPU-minutes."]}}